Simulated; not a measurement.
{"material": "AlN with Y on 16.7% of the cation sites, stress-free", "series": ["AlN with 8 X on cation sites, in a cell of 48 formula units, stress-free: the element X changes", "AlN with n Y on cation sites, in a cell of 48 formula units, stress-free: the number n changes", "Wurtzites with 8 Y on cation sites, in a cell of 48 formula units, stress-free: the host changes", "AlN with 8 Y on cation sites, in a cell of 48 formula units, stress-free: the dopants' arrangement changes"], "method": "Plane-wave PAW DFT in our DFT code, with static nuclei, in a neutral periodic cell of 48 formula units, Al40Y8N48. Structures were searched with the learned potential PET-MAD, which also proposed the steps, and relaxed on r²SCAN+rVV10's forces at the k-point (¼, ¼, ¼). Values in r²SCAN, PBEsol and LDA are each relaxed again in that functional, on its own lattice, and HSE06's are single points on the r²SCAN+rVV10 structures. Energies, gaps and charges are taken on four k-points that include Γ, after a search for lower electronic states, which also tries spin in the main method, and in the others if the gap is narrow. A gap is between the last filled and the first empty level there, a defect's included. The smooth cutoff is centred at 570 eV, or 510 eV in HSE06. The cell's size and c/a are free, and it keeps its hexagonal shape. The cations are in one fixed quasi-random arrangement. Coordinations are Hoppe's effective ones, with their weighted bond lengths. The dopants' and vacancies' sites aren't searched again in the reversed state, so it can differ in energy. Uniform reversal is a climbing elastic band on which the columns of atoms along c are held in step. The atoms are otherwise free. A barrier is its top over the starting state. That top wasn't tested for a second unstable direction, so a lower way may lie beside it. The polarisation is half the charge that a reversal moves along c, by Berry phases. Those phases, and the images' and the reversed state's energies, are at (¼, ¼, ¼). The steepest slope is the field along c at which the band's own path would run downhill throughout. Nothing is relaxed in a field, so it only estimates the intrinsic coercive field. Real films switch by nuclei and moving walls, at lower fields. The free path holds no atoms, and its barrier depends on the cell's size. It was searched with PET-MAD, on which its way between the saddles rests. The other methods have only the saddle that is highest in the main one.", "known_errors": ["The checks against measurements give mean differences, for r²SCAN+rVV10 unless another method is named. Our marks were set beforehand. A value's is in brackets, and changes between compositions or stresses have to be within 50% of their size, with 80% going the right way.", "The polarisation, against the remanent one of AlScN, AlBN, AlYN, AlGdN, GaScN and ZnMgO films: 7% off on 15 values (mark 10%); the changes are 37% off; 6 of 6 go the right way. This met our marks.", "The steepest slope of a uniform reversal's energy against its polarisation, in stress-free cells, against alloy films' coercive fields: 4.0 times as large on 9 values (mark 50%). This missed our marks. In clamped AlScN it's 6 times. Films switch by nuclei and moving walls.", "That slope's relative changes, against those of coercive fields: the changes are 39% off; 12 of 14 go the right way. This met our marks.", "Barriers have no measured values. Other dopants weren't checked, nor the effects of vacancies.", "VASP's r²SCAN+rVV10 differs by 1% on 6 barriers (of 228 meV per formula unit on average).", "In undoped crystals, on 24 barriers (of 409 meV per formula unit on average), the differences from the RPA are 3% for r²SCAN+rVV10, 4% for r²SCAN, 8% for PBEsol, 4% for LDA and 2% for HSE06.", "The free path is searched twice, the second time harder, and the lower sound one is kept. ", "Our DFT code warns that the Berry phases' mesh is coarse, but 2×2×4 k-points changed 7 polarisations by 0.2% at most.", "Another quasi-random arrangement of the dopants changed 12 uniform barriers by 4% on average, and 19 meV per formula unit at most."], "starting_state": {"r²SCAN+rVV10": {"a_A": 3.224, "c_A": 5.075, "c_over_a": 1.574, "mean_u": 0.3868, "least_and_most_buckling_of_a_column_A": [0.19, 0.69], "volume_per_cation_site_A3": 22.84, "by_element": {"Al": {"coordination": 4.0, "bond_A": 1.907, "bader_charge_e": 2.49}, "Y": {"coordination": 4.0, "bond_A": 2.208, "bader_charge_e": 1.97}, "N": {"coordination": 3.7, "bond_A": 1.924, "bader_charge_e": -2.4}}}, "gap_eV": {"r²SCAN+rVV10": 3.88, "HSE06": 4.65}}, "uniform_reversal": {"by the layered hexagonal structure": {"motion": "Each buckled layer flattens, and buckles the other way.", "barrier_meV_per_formula_unit": {"r²SCAN+rVV10": 237.4, "r²SCAN": 245.9, "PBEsol": 191.1, "LDA": 192.1, "HSE06": 230.1}, "polarisation_uC_per_cm2": {"r²SCAN+rVV10": 120.0, "r²SCAN": 119.9, "PBEsol": 118.9, "LDA": 120.6}, "steepest_slope_as_a_field_there_and_back_MV_per_cm": {"r²SCAN+rVV10": [27.5, 27.2], "r²SCAN": [28.6, 28.5], "PBEsol": [22.9, 22.6], "LDA": [23.5, 23.2]}, "reversed_state's_energy_meV_per_formula_unit": {"r²SCAN+rVV10": 5.2, "r²SCAN": 5.0, "PBEsol": 4.4, "LDA": 4.8}, "r²SCAN+rVV10": {"anions'_mean_travel_against_the_cations_A": 1.147, "effective_charge_of_an_anion_over_that_travel_e": -2.98, "images": {"charge_switched_uC_per_cm2": [0.0, 7.4, 17.3, 31.3, 52.1, 81.7, 120.8, 157.9, 187.1, 208.2, 222.5, 232.6, 240.1], "energy_meV_per_formula_unit": [0.0, 12.9, 49.2, 103.0, 166.2, 218.1, 237.1, 219.8, 171.0, 109.0, 55.0, 18.4, 5.2], "largest_force_left_eV_per_A": 0.04}}, "top": {"r²SCAN+rVV10": {"a_A": 3.397, "c_A": 4.374, "c_over_a": 1.288, "mean_u": 0.5004, "least_and_most_buckling_of_a_column_A": [-0.02, 0.01], "volume_per_cation_site_A3": 21.86, "by_element": {"Al": {"coordination": 4.3, "bond_A": 1.958, "bader_charge_e": 2.51}, "Y": {"coordination": 4.8, "bond_A": 2.215, "bader_charge_e": 1.96}, "N": {"coordination": 4.1, "bond_A": 1.979, "bader_charge_e": -2.42}}}, "gap_eV": {"r²SCAN+rVV10": 2.54, "HSE06": 3.29}}}}, "lowest_free_path_found": {"search": "PET-MAD relaxed 10 paths, towards 1 reversed state. The one that was kept, by its r²SCAN+rVV10 top, began as the route by the layered hexagonal structure, taken by single columns. It has 19 high summits in PET-MAD, of which r²SCAN+rVV10 refined 1.", "barrier_meV_per_formula_unit": {"r²SCAN+rVV10": 62.7, "r²SCAN": 60.0, "PBEsol": 60.8, "LDA": 63.1, "HSE06": 59.2}, "r²SCAN+rVV10": {"barrier_eV_per_cell": 3.01, "barrier_over_the_lowest_uniform_one": 0.26, "columns_at_the_top": {"under a fifth of the way": 7, "on their way": 1, "over four fifths of the way": 16}}, "top": {"r²SCAN+rVV10": {"a_A": 3.236, "c_A": 5.106, "c_over_a": 1.578, "mean_u": 0.5406, "least_and_most_buckling_of_a_column_A": [-0.7, 0.7], "volume_per_cation_site_A3": 23.16, "by_element": {"Al": {"coordination": 3.9, "bond_A": 1.902, "bader_charge_e": 2.49}, "Y": {"coordination": 4.1, "bond_A": 2.22, "bader_charge_e": 1.99}, "N": {"coordination": 3.6, "bond_A": 1.917, "bader_charge_e": -2.41}}}, "gap_eV": {"r²SCAN+rVV10": 3.51, "HSE06": 4.22}}}, "changes": {"from": "AlN, stress-free", "the barrier to uniform reversal by the layered hexagonal structure, in meV per formula unit": {"r²SCAN+rVV10": 11.2, "r²SCAN": 11.1, "PBEsol": -3.4, "LDA": -2.0, "HSE06": 6.5, "methods_agree_on_the_sign": "no"}, "the barrier on the lowest free path found, in meV per formula unit": {"r²SCAN+rVV10": -32.3, "r²SCAN": -31.4, "PBEsol": -31.7, "LDA": -32.9, "HSE06": -32.8, "methods_agree_on_the_sign": "yes"}, "the polarisation that reverses by the layered hexagonal structure, in μC/cm²": {"r²SCAN+rVV10": -15.0, "r²SCAN": -14.8, "PBEsol": -14.9, "LDA": -15.4, "methods_agree_on_the_sign": "yes"}}, "r²SCAN+rVV10_structure_at_the_top_by_the_layered_hexagonal_structure": {"cell_A": [[10.192, 0.0, 0.0], [0.0, 11.769, 0.0], [0.0, 0.0, 8.748]], "fractional_positions": {"Al": "0.9995 0.0026 0.9691; 0.1581 0.2454 0.9702; 0.9967 0.1621 0.2203; 0.1612 0.4084 0.2065; 0.9948 0.0022 0.4743; 0.1558 0.2485 0.4723; 0.9969 0.1650 0.7226; 0.1558 0.4062 0.7343; 0.0041 0.5041 0.9600; 0.1525 0.7603 0.9701; 0.0049 0.6727 0.2198; 0.1582 0.9244 0.2109; 0.9998 0.5030 0.4842; 0.1547 0.7585 0.4732; 0.9970 0.6693 0.7240; 0.1559 0.9236 0.7320; 0.3275 0.0010 0.9706; 0.5025 0.2437 0.9830; 0.3266 0.1717 0.2087; 0.5037 0.4032 0.2156; 0.5030 0.2435 0.4603; 0.3282 0.1666 0.7348; 0.3305 0.4859 0.9724; 0.5010 0.7549 0.9628; 0.4978 0.9261 0.2218; 0.5053 0.7580 0.4814; 0.5037 0.9217 0.7214; 0.8335 0.2513 0.9601; 0.6709 0.1627 0.2334; 0.6739 0.9972 0.4727; 0.8352 0.2474 0.4828; 0.6685 0.1616 0.7097; 0.8401 0.4200 0.7225; 0.6719 0.5016 0.9654; 0.8425 0.7505 0.9635; 0.8443 0.9174 0.2312; 0.6736 0.5000 0.4777; 0.8412 0.7520 0.4807; 0.6763 0.6732 0.7223; 0.8401 0.9161 0.7128", "Y": "0.3274 0.0056 0.4727; 0.5113 0.4022 0.7267; 0.3253 0.6660 0.2174; 0.3262 0.4836 0.4671; 0.3265 0.6702 0.7244; 0.6735 0.9998 0.9723; 0.8439 0.4133 0.2219; 0.6703 0.6735 0.2220", "N": "0.9993 0.0049 0.2211; 0.1559 0.2457 0.2120; 0.9984 0.1635 0.4779; 0.1375 0.4028 0.4729; 0.9959 0.0044 0.7229; 0.1610 0.2437 0.7310; 0.9926 0.1654 0.9657; 0.1579 0.4098 0.9691; 0.0256 0.5160 0.2192; 0.1482 0.7676 0.2097; 0.0028 0.6653 0.4798; 0.1434 0.9136 0.4721; 0.0038 0.5030 0.7256; 0.1432 0.7659 0.7342; 0.9983 0.6652 0.9647; 0.1619 0.9248 0.9717; 0.3288 0.0057 0.2084; 0.5017 0.2377 0.2202; 0.3273 0.1933 0.4677; 0.5250 0.4034 0.4589; 0.3258 0.0014 0.7354; 0.4994 0.2192 0.7217; 0.3301 0.1701 0.9758; 0.5042 0.4094 0.9814; 0.3318 0.4693 0.2060; 0.4966 0.7729 0.2213; 0.3279 0.6872 0.4738; 0.5156 0.9161 0.4785; 0.3165 0.4811 0.7350; 0.5185 0.7613 0.7233; 0.3362 0.6629 0.9720; 0.4827 0.9141 0.9652; 0.6705 0.9982 0.2357; 0.8347 0.2306 0.2282; 0.6690 0.1639 0.4719; 0.8366 0.4189 0.4873; 0.6757 0.9991 0.7093; 0.8315 0.2505 0.7148; 0.6706 0.1840 0.9715; 0.8409 0.4163 0.9570; 0.6534 0.4912 0.2135; 0.8559 0.7602 0.2299; 0.6694 0.6665 0.4862; 0.8374 0.9169 0.4733; 0.6870 0.5115 0.7297; 0.8383 0.7541 0.7145; 0.6727 0.6729 0.9579; 0.8564 0.9060 0.9712"}}, "run_times": ["one route's r²SCAN+rVV10 relaxations and elastic bands in our DFT code, with starts and steps from PET-MAD (96 atoms): 692 s on 4 vCPUs (AMD EPYC).", "a search for paths with PET-MAD, and its r²SCAN+rVV10 saddles in our DFT code, 2 runs (96 atoms): 1,986 to 5,035 s each on 16 vCPUs (AMD EPYC).", "r²SCAN+rVV10 single points in our DFT code, with a search for lower electronic states and Bader charges (96 atoms): 439 s on 16 vCPUs (AMD EPYC).", "the phases, bands and saddle relaxed again in r²SCAN, in our DFT code, with steps from PET-MAD (96 atoms): 586 s on 8 vCPUs (AMD EPYC).", "r²SCAN single points in our DFT code, with a search for lower electronic states (96 atoms): 109 s on 16 vCPUs (AMD EPYC).", "the phases, bands and saddle relaxed again in PBEsol, in our DFT code, with steps from PET-MAD (96 atoms): 401 s on 8 vCPUs (AMD EPYC).", "PBEsol single points in our DFT code, with a search for lower electronic states (96 atoms): 52 s on 16 vCPUs (AMD EPYC).", "the phases, bands and saddle relaxed again in LDA, in our DFT code, with steps from PET-MAD (96 atoms): 549 s on 8 vCPUs (AMD EPYC).", "LDA single points in our DFT code, with a search for lower electronic states (96 atoms): 41 s on 16 vCPUs (AMD EPYC).", "HSE06 single points in our DFT code, with a search for lower electronic states (96 atoms): 37 s on one H200.", "r²SCAN+rVV10 single points in our DFT code, with a search for lower electronic states and Berry phases (96 atoms): 268 s on 8 vCPUs (AMD EPYC).", "r²SCAN single points in our DFT code, with a search for lower electronic states and Berry phases (96 atoms): 250 s on 16 vCPUs (AMD EPYC).", "PBEsol single points in our DFT code, with a search for lower electronic states and Berry phases (96 atoms): 74 s on 16 vCPUs (AMD EPYC).", "LDA single points in our DFT code, with a search for lower electronic states and Berry phases (96 atoms): 74 s on 16 vCPUs (AMD EPYC)."]}